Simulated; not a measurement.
{"formula": "Al4C3", "space_group": "R-3m", "property": "point defect", "of": {"defect": "C vacancy", "site": ["C", "6c", 0, 0, 0.2168]}, "method": {"name": "r²SCAN supercell at one k-point, searched from several starting structures in PBEsol, corrected for its size, and set against HSE06's band edges", "program": "VASP 6.6.1, with our DFT code for the band edges and the permittivity, and pydefect 0.10.1 for the correction", "known_error": "Seven anion vacancies' levels were 0.6 eV from measured ones on average; formation energies were 0.5 eV off for Schottky and Frenkel pairs, nearly all in halides, and a like calculation of neutral oxygen vacancies was 0.8 eV off."}, "notes": ["Aligned by the mean electrostatic potential, HSE06's valence-band top lies 0.50 eV below r²SCAN's, and its conduction-band bottom 0.04 eV below r²SCAN's, whose gap is 1.70 eV with the supercell's settings. Unless it is said below, a deep level stays put while those edges move, so its depth changes by that edge's shift.", "The remaining notes are on the crystal's structure and ground state.", "The gap in r²SCAN is typically 20 to 30% too narrow, by our tests."], "caution": "Some of these results are doubtful; see the notes after them.", "values": {"host_band_gap_eV": 2.16, "stable_charges": [2, 1, 0], "further_charges_may_be_stable": true, "transition_levels": [{"charges": "+2/+1", "above_valence_band_eV": 1.57, "below_conduction_band_eV": 0.59}, {"charges": "+1/0", "above_valence_band_eV": 1.95, "below_conduction_band_eV": 0.2}], "formation_energy_with_fermi_level_at_valence_band_top_eV": {"+2": -0.51, "+1": 1.06, "0": 3.02, "-1": 5.34, "-2": 8.06}, "formation_energy_with_fermi_level_in_mid_gap_eV": 1.65, "growth_for_these_energies": {"favours_the_defect": "most", "chemical_potentials_from_elements_at_0_K_eV": {"C": -0.51}, "in_equilibrium_with": ["elemental Al"]}, "opposite_growth": {"chemical_potentials_from_elements_at_0_K_eV": {"C": 0.0}, "in_equilibrium_with": ["elemental C"], "adds_to_formation_energy_eV": 0.51}, "unpaired_electrons": {"+2": 0, "+1": 1, "0": 0}, "capture_of_a_carrier": {"charge_before": 1, "captures": "hole", "zero_phonon_line_eV": 1.57, "relaxation_energy_eV": 0.39, "mean_phonon_energy_meV": 60, "huang_rhys_factor": 6.5, "classical_barrier_to_nonradiative_capture_eV": 0.88, "emission_peak_if_radiative_eV": 1.18, "emission_width_at_300_K_eV": 0.4}}, "structure": {"cell": {"a": 3.337, "c": 24.948}, "sites": [["Al", "6c", 0, 0, 0.1301], ["Al", "6c", 0, 0, 0.2935], ["C", "3a", 0, 0, 0], ["C", "6c", 0, 0, 0.2168]], "relaxed_in": "r²SCAN", "starting_structure": "a measured one from the Crystallography Open Database"}, "ground_state": {"method": "r²SCAN", "program": "our DFT code", "energy_above_hull_meV_per_atom": 0, "magnetic_order": "none"}, "notes_on_the_results": {"notes": ["Charges from +4 to −2 were calculated, in a supercell of 63 atoms whose images lie 9.8 Å apart. There, at one k-point, VASP relaxed 15 defect structures with PBEsol, and then, with r²SCAN, the best at each charge that the defect held. A relaxation stops, often at its first step in the second functional, once it is predicted to gain under 4 meV more in the first or 8 meV in the second, and that gain is counted. One that runs out of steps may have up to 50 meV left. The size correction (after Kumagai and Oba) uses a static permittivity of 15.3 to 17.1 by axis. Of two sites it is on the one that is lowest at a charge of +4, by 1.24 eV in PBEsol. Its other charges were started only there, and on another site its levels may differ.", "No negative state was found to be stable in the gap (though the crossing (0/−1) lies only 0.17 eV inside the conduction band).", "At a charge of +2, its 5 nearest Al (at first 1.91 to 2.16 Å away) move by up to 0.3 Å outwards. At a charge of +1, with one unpaired electron, its 5 nearest Al (at first 1.91 to 2.16 Å away) move by up to 0.2 Å outwards. At a charge of 0, its 5 nearest Al (at first 1.91 to 2.16 Å away) move by up to 0.2 Å outwards and 0.1 Å inwards.", "At a charge of +1 the defect can capture a hole from the valence-band top, which frees 1.57 eV. The atoms then move, by 1.2 amu^½ Å in mass-weighted distance, and give 0.39 eV to phonons, so the emission peaks at 1.18 eV. Of that relaxation, 0.14 eV is the correction for the cell's size, mostly for the ions' polarisation beyond it. The motion and its forces are only those within the cell. By the forces that set off that motion, the phonons' mean energy is 60 meV, and so the Huang–Rhys factor is 6.5. That makes the band 0.36 eV wide at half its height in the cold, and 0.40 eV at 300 K. The two states' parabolas cross 0.88 eV up, which is the classical barrier to capture without light. Any error in HSE06's gap passes into these energies. Stiff modes rule the phonons' mean energy, so the Huang–Rhys factor is a lower bound. In our tests in GaN, this method's emission peaks were 0.15 to 0.9 eV too low.", "A separate search, for the crystal's doping limits, found this defect lower, with a formation energy at the valence-band top of 4.40 eV at a charge of −1, 6.37 eV at −2, 8.61 eV at −3 and 10.94 eV at −4, though perhaps on another site. So a stable charge or a level may be missing or wrong here.", "With the Fermi level less than 0.26 eV above the valence-band top its energy is below zero, so it would form until it had pushed the Fermi level back."]}, "run_times": {"this_property": ["Our DFT code, r²SCAN single point (7 atoms, 121 k-points): 3 s on 4 vCPUs (AMD EPYC).", "Our DFT code, HSE06 single point with band energies (7 atoms, 121 k-points, bands at 3 k-points): 17 s on 16 vCPUs (AMD EPYC).", "Our DFT code, r²SCAN single point with band energies (7 atoms, 432 k-points, bands at 4 k-points): 2 s on 4 vCPUs (AMD EPYC).", "Our DFT code, r²SCAN DFPT Γ-point phonons, permittivity and Born charges with their ground state (7 atoms, 256 k-points, 256-point k-mesh for the field's response in a reduced basis): 94 s on 16 vCPUs (Intel Xeon).", "pydefect, finite-size charge corrections, 18 runs: 2 to 3 s each on 4 vCPUs, summing to 46 s.", "Its runs, timed or not, include those on the perfect crystal, and any on an element, but not those behind its hull of competing phases."]}}